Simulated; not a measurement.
{"formula": "TlV3O6(SeO3)2", "space_group": "P6_3", "property": "phonon spectrum", "method": {"name": "harmonic phonons by finite displacements in r²SCAN+rVV10", "program": "The DFT code for the forces and phonopy 4.13 for the dynamical matrices, with our own scripts for the force constants, their interpolation and the sums", "known_error": "In our tests of r²SCAN on insulators without moments, the highest optical frequency at Γ, without any longitudinal shift, was typically 1.3% from the measured one (91 crystals) and the entropy at 298 K 1.2% (62), with nine in ten within about 6 and 4%, but one soft polar mode was 30% too low. Those tests had phonopy's usual interpolation, and not this one, which hasn't been tested against measurement. It's least sure for the softest sound waves, which it can make too stiff or too soft, and so for the displacements, above all in layers, chains or molecules."}, "notes": ["The force constants are from frozen waves at 4 distinct wavevectors, on a superlattice that is at least 14 Å across.", "The LO–TO splitting is from Born charges and ε∞ found by perturbation theory with r²SCAN.", "The optical frequencies at Γ are without the shift of the longitudinal modes.", "The sums over the modes are given whether or not the crystal survives to each temperature, and leave out anharmonicity and thermal expansion.", "An instability between the calculated wavevectors could be missed, as could a weak one to a uniform strain.", "The Debye temperature is that of a Debye spectrum with the same mean frequency, and can lie far from the usual one, which rests on the sound waves.", "The vibrations are calculated without spin–orbit coupling, which can shift them with such heavy atoms.", "The remaining notes are on the crystal's structure and ground state.", "In our tests on thirteen oxides of pentavalent V, the gap in r²SCAN was from 13% narrower than the measured one to 30% wider, and more often wider."], "structure": {"cell": {"a": 7.06, "c": 11.287}, "sites": [["Tl", "2b", "1/3", "2/3", -0.0252], ["V", "6c", 0.1233, 0.3343, 0.3203], ["Se", "2a", 0, 0, 0.0951], ["Se", "2b", "1/3", "2/3", 0.551], ["O", "6c", 0.0797, 0.5396, 0.2942], ["O", "6c", 0.1179, 0.8656, 0.1615], ["O", "6c", 0.1239, 0.8707, 0.8541], ["O", "6c", 0.1983, 0.7828, 0.4856]], "relaxed_in": "r²SCAN+rVV10", "starting_structure": "a measured one from the Crystallography Open Database"}, "values": {"has_imaginary_modes": false, "highest_frequency_cm-1": 975, "optical_frequencies_at_gamma_cm-1": [30, 31, 31, 31, 39, 39, 57, 57, 80, 120, 120, 125, 125, 137, 143, 143, 153, 153, 165, 192, 192, 193, 193, 197, 215, 216, 216, 216, 216, 218, 226, 233, 233, 235, 235, 241, 247, 266, 266, 270, 270, 280, 287, 291, 293, 302, 302, 304, 304, 308, 311, 332, 332, 337, 338, 348, 348, 389, 389, 396, 396, 422, 422, 427, 427, 432, 439, 439, 446, 446, 454, 454, 462, 480, 494, 494, 496, 496, 523, 524, 529, 646, 646, 653, 653, 705, 705, 712, 712, 742, 742, 743, 743, 811, 821, 823, 835, 836, 862, 912, 914, 970, 970, 971, 971], "highest_longitudinal_frequency_at_gamma_cm-1": 973, "frequencies_at_zone_boundary_cm-1": {"M": [24, 24, 33, 33, 33, 35, 48, 62, 64, 70, 73, 84, 84, 99, 136, 141, 148, 150, 160, 165, 174, 174, 177, 179, 180, 188, 190, 192, 194, 202, 202, 206, 233, 239, 240, 243, 244, 244, 253, 255, 272, 274, 280, 281, 282, 286, 290, 292, 303, 304, 308, 311, 323, 325, 326, 338, 343, 344, 349, 356, 389, 398, 402, 408, 413, 416, 422, 426, 426, 436, 437, 440, 442, 450, 459, 467, 486, 493, 499, 499, 502, 503, 517, 519, 646, 656, 674, 678, 697, 701, 710, 712, 752, 753, 813, 823, 828, 829, 846, 849, 876, 876, 929, 930, 964, 964, 974, 974], "L": [24, 24, 33, 33, 34, 34, 60, 60, 65, 65, 73, 73, 96, 96, 138, 138, 149, 149, 163, 163, 174, 174, 177, 177, 184, 184, 192, 192, 198, 198, 204, 204, 236, 236, 240, 240, 246, 246, 255, 255, 272, 272, 281, 281, 284, 284, 294, 294, 304, 304, 310, 310, 323, 323, 328, 328, 341, 341, 350, 350, 395, 395, 407, 407, 418, 418, 425, 425, 432, 432, 439, 439, 445, 445, 464, 464, 482, 482, 500, 500, 505, 505, 517, 517, 650, 650, 677, 677, 700, 700, 709, 709, 752, 752, 818, 818, 828, 828, 848, 848, 876, 876, 930, 930, 962, 962, 974, 974], "A": [26, 26, 26, 26, 29, 29, 44, 44, 46, 46, 58, 58, 124, 124, 125, 125, 146, 146, 147, 147, 149, 149, 192, 192, 193, 193, 211, 211, 216, 216, 216, 216, 221, 221, 233, 233, 235, 235, 244, 244, 265, 265, 272, 272, 284, 284, 294, 294, 302, 302, 302, 302, 310, 310, 337, 337, 339, 339, 343, 343, 386, 386, 402, 402, 424, 424, 426, 426, 438, 438, 446, 446, 454, 454, 463, 463, 493, 493, 496, 496, 523, 523, 527, 527, 649, 649, 650, 650, 708, 708, 709, 709, 742, 742, 743, 743, 819, 819, 836, 836, 865, 865, 914, 914, 970, 970, 971, 971]}, "dispersion_cm-1": {"(ζ, 0, 0)": {"ζ = 0": [0, 0, 0, 30, 31, 31, 31, 39, 44, 57, 57, 80, 120, 120, 125, 127, 137, 143, 143, 153, 158, "…", 912, 913, 970, 970, 971, 973], "ζ = 1/4*": [22, 26, 28, 32, 33, 34, 39, 48, 62, 69, 74, 78, 104, 115, 119, "…", 923, 970, 970, 973, 975], "ζ = 1/2": [24, 24, 33, 33, 33, 35, 48, 62, 64, 70, 73, 84, 84, 99, 136, "…", 930, 964, 964, 974, 974]}, "(ζ, ζ, 0)": {"ζ = 0": [0, 0, 0, 30, 31, 31, 31, 39, 44, 57, 57, 80, 120, 120, 125, 127, 137, 143, 143, 153, 158, "…", 912, 913, 970, 970, 971, 973], "ζ = 1/3*": [24, 24, 33, 33, 33, 34, 56, 56, 59, 76, 79, 79, 124, 125, 125, 129, 131, 131, 147, 147, 168, 171, 171, "…", 863, 863, 942, 942, 954, 962, 975, 975], "ζ = 1/2": [24, 24, 33, 33, 33, 35, 48, 62, 64, 70, 73, 84, 84, 99, 136, "…", 930, 964, 964, 974, 974]}, "(0, 0, ζ)": {"ζ = 0": [0, 0, 0, 31, 31, 31, 39, 39, 39, 57, 57, 80, 120, 120, 125, 125, 138, 143, 143, 153, 153, 165, 192, 192, 193, 193, "…", 867, 913, 914, 970, 970, 971, 971], "ζ = 1/4*": [15, 16, 21, 30, 30, 30, 40, 41, 43, 53, 54, 74, 121, 122, 124, 125, "…", 914, 970, 970, 971, 971], "ζ = 1/2": [26, 26, 27, 27, 29, 29, 44, 44, 46, 46, 58, 58, 124, 124, 125, 125, 146, 146, 147, 147, 149, 149, 192, 192, 193, 193, 211, 211, 216, 216, "…", 836, 836, 865, 865, 914, 914, 970, 970, 971, 971]}}, "density_of_states": {"bin_width_cm-1": 50, "percent_of_modes": [6, 5, 5, 9, 9, 9, 10, 3, 11, 5, 4, 0, 1, 3, 4, 2, 5, 2, 2, 4]}, "mean_frequency_cm-1": 392, "mean_frequency_by_element_cm-1": {"Tl": 32, "V": 366, "Se": 262, "O": 450}, "debye_temperature_of_the_mean_frequency_K": 751, "widest_gap_cm-1": 117, "branch_groups": [{"branches": 60, "range_cm-1": [0, 356], "kinetic_energy_percent": {"O": 56, "V": 18, "Se": 16}}, {"branches": 24, "range_cm-1": [384, 529], "kinetic_energy_percent": {"O": 79, "V": 18}}, {"branches": 4, "range_cm-1": [646, 682], "kinetic_energy_percent": {"O": 82, "Se": 14}}, {"branches": 4, "range_cm-1": [691, 715], "kinetic_energy_percent": {"O": 81, "Se": 13}}, {"branches": 8, "range_cm-1": [741, 855], "kinetic_energy_percent": {"O": 84, "V": 12}}, {"branches": 4, "range_cm-1": [862, 942], "kinetic_energy_percent": {"O": 77, "V": 21}}, {"branches": 4, "range_cm-1": [954, 975], "kinetic_energy_percent": {"O": 83, "V": 16}}], "zero_point_energy_meV_per_atom": 72.8, "vibrational_free_energy_meV_per_atom": {"50 K": 72, "100 K": 70, "200 K": 59, "298 K": 41, "600 K": -48, "1000 K": -220}, "vibrational_entropy_J_per_K_mol_atoms": {"50 K": 2.8, "100 K": 6.5, "200 K": 14.1, "298 K": 20.7, "600 K": 35.2, "1000 K": 47.1}, "isochoric_heat_capacity_J_per_K_mol_atoms": {"50 K": 3.5, "100 K": 7.8, "200 K": 14.5, "298 K": 18.2, "600 K": 22.6, "1000 K": 24.0}, "isochoric_specific_heat_at_298_K_J_per_g_K": 0.464, "mean_on_site_force_constant_N_per_m": {"Tl": 17, "V": 585, "Se": 514, "O": 250}, "rms_displacement_along_one_axis_at_298_K_Å": {"Tl": 0.203, "V": 0.084, "Se": 0.091, "O": 0.105}, "rms_displacement_along_one_axis_at_0_K_Å": {"Tl": 0.053, "V": 0.04, "Se": 0.039, "O": 0.06}, "rms_displacement_by_axis_at_298_K_Å": {"Tl": {"c": 0.241, "perpendicular to c": 0.181}, "V": {"c": 0.097, "perpendicular to c": 0.077}, "Se": {"c": 0.08, "perpendicular to c": 0.095}, "O": {"c": 0.11, "perpendicular to c": 0.102}}}, "ground_state": {"method": "r²SCAN+rVV10", "program": "dft", "energy_above_hull_meV_per_atom": 0, "magnetic_order": "none"}, "notes_on_the_results": {"notes": ["For the interpolation, each force constant, apart from the dipoles' part, which is summed by Ewald's method, is shared among its pair's periodic images, with weights that fall as the seventh power of their distance, and the shares are then adjusted to meet Born and Huang's conditions of rotational invariance and zero stress. That leaves the modes at the superlattice's own wavevectors as they were calculated.", "The zone's boundary is listed only where a wave doubles the cell. The softest mode there has 99% of its kinetic energy on Tl, and moves the atoms mostly along c. Tl moves furthest.", "The dispersion's lines are in the reciprocal axes of the conventional cell, and run from Γ up to the wave that doubles the primitive cell. A point with * is interpolated, which is least sure for the lowest branches, and can make a real mode imaginary, or an imaginary one real. At ζ = 0 the longitudinal modes have their shift for that direction. Only the lowest and the highest modes are listed, and … stands for the rest."]}, "run_times": {"this_property": ["r²SCAN+rVV10 single point, 163 runs: from 21 s (36 atoms, 4×4×4 k-mesh) to 3.7 min (72 atoms, 32 k-points) on 16 vCPUs, summing to 3.1 h.", "r²SCAN DFPT permittivity and Born charges with their ground state (36 atoms, 48 k-points, further k-points of its own for the field's response): 53 s on 16 vCPUs (Intel Xeon).", "phonopy, phonon spectrum and thermal properties from given force constants (36 atoms): 8 s on 4 vCPUs (AMD EPYC).", "phonopy, phonon spectrum and thermal properties from given force constants (36 atoms): 1.9 min on 1 vCPU (Intel Xeon).", "phonopy, phonon density of states from given force constants (36 atoms): 31 s on 1 vCPU (Intel Xeon).", "phonopy, phonon dispersion from given force constants (36 atoms): 3 s on 1 vCPU (Intel Xeon).", "Together these used 50 vCPU-hours."]}}